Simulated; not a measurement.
{"material": "amorphous ZnSnO₃", "defect": "electrons trapped by the film itself, singly and as a closed-shell pair", "method": "These results are calculated by density functional theory, in the hybrid HSE06 unless a key names another functional. The film is modelled by 6 periodic cells, with no surface, which were chosen from 8 for a low energy and a wide gap. First the learned potential PET-MAD-S 1.6 quenched them from the melt at about 60 K/ps, with springs to keep hot anions from pairing. r²SCAN then aged each by keeping whichever of over 100 local disturbances lowered it, and r²SCAN+rVV10 relaxed it to zero stress. Plain r²SCAN then relaxed its atoms once more. Each site is one cell, with the deepest trap that was found in it at each charge. A pair can lie elsewhere than a single carrier, or switch several bonds, so U needn't be one trap's. Our plane-wave PAW DFT code relaxed each charge at fixed volume and spin, first in r²SCAN (500 eV) from distorted starts and from the neighbouring charges' structures, and then in HSE06 (450 eV) from the best of those, at the k-point (¼, ¼, ¼), with Γ too for the band edges. Spin–orbit coupling and zero-point motion are left out. Charged cells have Kumagai and Oba's correction, and vertical levels that of Gake et al., both in our own code, with the film's dielectric constants from perturbation theory in r²SCAN, at Γ in one to three of its cells.", "known_error": "In our tests, mostly on vacancies, H and main-group guests in oxides and nitrides, a site's thermodynamic level in HSE06 moved by 0.05 eV in VASP at the same structures (root mean square), by 0.2 in a cell four times as large, and by 0.2 with 60% more starts, which moved a mean of six sites by 0.1. Most hardly moved, and a few by 1 eV or more. Those starts moved HSE06's vertical levels by 0.4 eV, and formation energies in both HSE06 and r²SCAN by 0.2, apart from two sites in Si₃N₄. Where we compared them, HSE06's gaps of such cells lay from about 1.5 eV under measured ones (SiO₂ and AlN) to about 1 over (Nb₂O₅), so whether a level near an edge is in a real film's gap isn't settled.", "check_against_measurements": "In HSE06, eleven vertical levels in amorphous oxides were 0.9 eV from measured absorption, photoemission and detrapping energies (root mean square), which misses our bar of 0.6, though an absorption also has the attraction that these leave out. The error in a change was 1.2 eV, against 2.1 for predicting none. HSE06's thermodynamic levels in two silicate glasses failed against redox potentials in melts: under 80% of pairs were in order, and changes were worse than predicting none. A melt compensates each charge and these cells don't, and the errors follow the defect's charge, by about 1 eV for each unit.", "definitions": "A level is the Fermi level at which two relaxed charges are equal in energy, whatever barrier lies between them. A vertical level keeps the atoms of its first charge, and has no attraction between electron and hole. Each method's edges are its own highest filled and lowest empty levels of the same cell with nothing added. They can be tail states, and they and the film's own traps can lie on the miscoordinated atoms that a fast quench leaves. U is the level at which a charge gains an electron less that at which it loses one. A carrier counts as spread if under about half of it lies in a sphere of 15 atoms' volume. So small a cell can't hold a shallow, hydrogen-like state. A state with no unpaired electron is spin-restricted. Each method has its own state of each charge, which is the lowest that it found, except that one with a spread carrier has to be 0.7 eV lower to count. Charges that weren't tried can be lower, as the film itself can trap further carriers. A bond is any contact within 0.45 Å of the covalent radii's sum that no third atom bridges at over 80°. An atom's spin or share is that in its Voronoi cell.", "charges_tried": ["0", "−1", "−2"], "site": "6 of 6", "the_host_cells_atoms_by_number_of_bonds_in_r2scan": {"O": {"3": 43, "4": 20}, "Sn": {"5": 6, "6": 15}, "Zn": {"4": 16, "5": 5}}, "structure_before_relaxing_made_from_the_r2scan_host": {"lattice_angstrom": [[10.931, -0.06, -0.038], [-0.057, 10.764, -0.009], [-0.039, -0.009, 11.216]], "positions_angstrom": {"O1": [8.85, 0.82, 0.41], "O2": [0.03, 9.98, 2.48], "O3": [3.78, 0.92, 6.0], "O4": [9.13, 6.54, 5.35], "O5": [6.94, 2.47, 2.72], "O6": [0.09, 7.4, 3.5], "O7": [7.5, 9.18, 10.05], "O8": [3.66, 3.14, 4.32], "O9": [6.67, 7.82, 4.94], "O10": [1.49, 5.23, 7.82], "O11": [2.49, 6.38, 4.69], "O12": [9.9, 8.09, 0.79], "O13": [5.19, 1.1, 9.05], "O14": [1.04, 8.43, 9.97], "O15": [1.39, 2.72, 6.97], "O16": [0.16, 9.62, 6.33], "O17": [8.4, 1.33, 8.66], "O18": [10.15, 7.43, 7.9], "O19": [6.67, 2.05, 6.4], "O20": [10.23, 5.59, 9.91], "O21": [7.55, 6.45, 10.49], "O22": [5.57, 5.61, 3.37], "O23": [9.93, 2.51, 2.31], "O24": [7.69, 4.59, 1.11], "O25": [5.06, 8.12, 0.39], "O26": [9.46, 3.15, 10.82], "O27": [7.79, 9.44, 2.19], "O28": [5.07, 5.14, 11.92], "O29": [5.25, 8.93, 8.5], "O30": [4.6, 8.67, 2.99], "O31": [5.09, 5.97, 9.47], "O32": [0.3, 4.28, 4.61], "O33": [3.5, 3.14, 10.13], "O34": [3.05, 5.8, 2.16], "O35": [7.09, 6.81, 7.83], "O36": [1.99, 7.91, 7.73], "O37": [4.65, 6.7, 6.61], "O38": [9.16, 1.73, 5.3], "O39": [0.8, 2.66, 9.71], "O40": [2.32, 9.14, 4.65], "O41": [3.38, 0.27, -0.01], "O42": [0.52, 0.4, 0.07], "O43": [6.07, 10.71, 4.37], "O44": [2.33, 0.14, 8.51], "O45": [4.39, 9.18, 6.18], "O46": [8.46, 4.35, 4.12], "O47": [1.25, 1.35, 3.98], "O48": [6.56, 2.66, 10.96], "O49": [4.16, 3.8, 7.36], "O50": [7.84, 9.45, 6.82], "O51": [10.45, 5.29, 1.55], "O52": [6.58, 4.74, 5.91], "O53": [3.79, 0.43, 2.8], "O54": [4.28, 2.77, 1.44], "O55": [10.21, 10.38, 8.95], "O56": [8.44, 6.71, 2.8], "O57": [9.21, 9.49, 4.53], "O58": [6.89, 4.1, 8.69], "O59": [9.34, 4.28, 7.21], "O60": [1.84, 5.34, 10.55], "O61": [5.78, 0.16, 0.94], "O62": [2.3, 8.64, 1.45], "O63": [1.64, 3.3, 1.23], "Sn64": [4.01, 10.29, 4.56], "Sn65": [5.57, 5.25, 7.63], "Sn66": [2.43, 3.54, 8.43], "Sn67": [6.09, 7.77, 9.91], "Sn68": [9.93, 1.39, 9.9], "Sn69": [8.26, 2.65, 1.21], "Sn70": [8.15, 3.34, 5.93], "Sn71": [9.49, 8.31, 6.16], "Sn72": [0.61, 9.2, 0.56], "Sn73": [0.19, 4.24, 11.27], "Sn74": [0.83, 6.62, 9.08], "Sn75": [0.87, 9.58, 8.2], "Sn76": [7.26, 6.0, 4.41], "Sn77": [6.1, 8.25, 6.81], "Sn78": [6.52, 4.71, 10.6], "Sn79": [9.45, 8.53, 2.76], "Sn80": [2.96, 7.67, 6.04], "Sn81": [4.05, 9.67, 1.27], "Sn82": [3.22, 4.43, 0.62], "Sn83": [4.84, 1.62, 10.95], "Sn84": [10.13, 5.52, 3.56], "Zn85": [8.95, 6.29, 0.67], "Zn86": [6.49, 8.99, 3.42], "Zn87": [2.28, 2.12, 5.45], "Zn88": [10.54, 2.41, 4.13], "Zn89": [4.13, 10.63, 7.94], "Zn90": [0.66, 10.25, 4.46], "Zn91": [6.7, 2.13, 8.45], "Zn92": [7.51, 10.12, 0.45], "Zn93": [8.22, 10.15, 8.62], "Zn94": [5.88, 4.02, 2.28], "Zn95": [1.99, 7.36, 3.0], "Zn96": [-0.34, 0.94, 1.79], "Zn97": [8.82, 5.83, 8.37], "Zn98": [3.6, 5.01, 3.98], "Zn99": [4.89, 2.59, 5.84], "Zn100": [4.8, 6.81, 1.9], "Zn101": [5.79, 1.03, 2.75], "Zn102": [7.88, 0.27, 5.33], "Zn103": [1.96, 1.11, 10.2], "Zn104": [0.22, 4.29, 6.56], "Zn105": [2.72, 2.17, 2.69]}}, "gap_in_hse06_ev": 2.66, "gap_in_r2scan_ev": 1.42, "levels": [{"charges": "0/−1", "above_valence_edge_in_hse06_ev": null, "below_conduction_edge_in_hse06_ev": null, "notes_on_hse06": ["Here there is no value, as a carrier is spread over the cell at charge −1."]}, {"charges": "−1/−2", "above_valence_edge_in_hse06_ev": null, "below_conduction_edge_in_hse06_ev": null, "notes_on_hse06": ["Here there is no value, as a carrier is spread over the cell at charge −1."]}, {"charges": "0/−2", "above_valence_edge_in_hse06_ev": 3.18, "below_conduction_edge_in_hse06_ev": -0.51, "above_valence_edge_in_r2scan_ev": 2.23, "notes_on_hse06": ["Here it lies above the conduction edge, so charge −2 is at best metastable."]}], "vertical_levels": [{"from_charge": "−2", "to_charge": "−1", "above_valence_edge_in_hse06_ev": 1.88, "below_conduction_edge_in_hse06_ev": 0.78}], "gained_by_the_glass_itself_in_hse06_ev": 0.29, "gained_by_the_glass_itself_in_r2scan_ev": 0.25, "states_in_hse06": [{"charge": "0", "unpaired_electrons": 0, "lowest_of_the_charges_tried_at_fermi_levels": "throughout the gap", "unpaired_electrons_tried_in_either_method": [0], "starts": {"HSE06": 1, "r²SCAN": 2}, "largest_force_ev_per_angstrom": 0.023, "relaxed_positions_of_atoms_that_moved_over_0.15_angstrom": {"O1": [8.76, 0.92, 0.31], "O3": [3.54, 1.11, 5.52], "O4": [9.13, 6.29, 5.32], "O6": [0.14, 7.24, 3.36], "O7": [7.42, 9.29, 10.11], "O8": [4.25, 3.35, 4.11], "O9": [6.88, 7.85, 5.01], "O10": [1.57, 5.46, 7.6], "O15": [1.78, 2.94, 7.12], "O16": [0.58, 10.59, 6.43], "O18": [10.36, 7.9, 7.68], "O20": [10.35, 5.55, 9.72], "O23": [9.99, 2.55, 2.15], "O26": [9.28, 3.32, 10.63], "O27": [7.89, 9.5, 2.38], "O28": [4.96, 5.11, 11.81], "O29": [5.14, 8.81, 8.6], "O31": [5.28, 6.02, 9.38], "O32": [0.3, 4.18, 4.49], "O33": [3.4, 2.94, 10.11], "O35": [7.27, 7.07, 7.59], "O36": [2.04, 8.08, 7.74], "O38": [9.0, 1.65, 5.11], "O39": [0.57, 2.63, 9.72], "O41": [3.52, 0.11, -0.26], "O46": [8.46, 4.29, 3.95], "O47": [1.13, 1.34, 3.77], "O49": [4.41, 3.96, 7.48], "O50": [7.64, 9.62, 6.83], "O51": [10.44, 5.29, 1.38], "O55": [10.12, 10.35, 9.12], "O57": [9.59, 9.16, 4.8], "O58": [7.11, 4.21, 8.71], "O59": [9.56, 3.93, 7.02], "O60": [2.01, 5.16, 10.23], "O63": [1.53, 3.29, 1.08], "Sn64": [3.92, 10.2, 4.48], "Sn65": [5.85, 5.4, 7.56], "Sn66": [2.67, 3.97, 8.52], "Sn70": [8.18, 3.32, 5.76], "Sn71": [8.92, 7.98, 6.28], "Sn74": [0.8, 6.74, 8.9], "Sn75": [0.68, 9.63, 8.14], "Sn77": [5.95, 8.39, 6.8], "Sn79": [9.56, 8.53, 2.86], "Sn82": [3.19, 4.27, 0.66], "Sn84": [10.17, 5.41, 3.42], "Zn87": [2.02, 1.11, 6.73], "Zn89": [4.01, 10.33, 8.88], "Zn92": [7.63, 10.1, 0.6], "Zn94": [5.71, 3.87, 2.43], "Zn96": [0.39, 1.23, 1.91], "Zn97": [9.08, 4.37, 8.79], "Zn98": [3.7, 5.14, 3.97], "Zn102": [7.57, 0.44, 5.55], "Zn103": [1.99, 1.3, 10.22], "Zn104": [0.47, 4.22, 6.4], "Zn105": [2.87, 2.09, 3.67]}}, {"charge": "−1", "unpaired_electrons": 1, "carriers": "some spread over the cell", "atoms_with_most_spin": [{"atom": "Sn74", "spin": 0.05, "bonds": "O at 2.00, O at 2.00, O at 2.02, O at 2.17, O at 2.19, O at 2.38 Å"}], "unpaired_electrons_tried_in_either_method": [1], "starts": {"HSE06": 8, "r²SCAN": 21}, "largest_force_ev_per_angstrom": 0.011, "relaxed_positions_of_atoms_that_moved_over_0.15_angstrom": {"O1": [8.76, 0.9, 0.31], "O3": [3.61, 1.06, 5.46], "O4": [9.15, 6.24, 5.3], "O5": [6.96, 2.33, 2.64], "O8": [4.26, 3.35, 4.13], "O9": [6.84, 7.72, 5.06], "O10": [1.53, 5.41, 7.63], "O12": [9.76, 8.26, 0.86], "O13": [5.27, 1.04, 9.19], "O15": [1.75, 2.88, 7.1], "O16": [0.63, 10.52, 6.3], "O18": [10.37, 7.87, 7.66], "O20": [10.29, 5.54, 9.71], "O21": [7.49, 6.5, 10.66], "O23": [9.98, 2.56, 2.14], "O26": [9.28, 3.31, 10.63], "O27": [7.83, 9.62, 2.42], "O28": [4.93, 5.03, 11.84], "O29": [5.1, 8.78, 8.62], "O31": [5.26, 5.98, 9.39], "O32": [0.32, 4.19, 4.49], "O33": [3.38, 2.91, 10.15], "O35": [7.25, 7.0, 7.62], "O36": [2.03, 8.07, 7.74], "O38": [9.06, 1.58, 5.03], "O39": [0.58, 2.65, 9.71], "O40": [2.34, 9.01, 4.54], "O41": [3.5, 0.07, -0.25], "O43": [6.11, 10.49, 4.44], "O46": [8.46, 4.24, 3.95], "O47": [1.24, 1.42, 3.66], "O49": [4.39, 3.9, 7.49], "O50": [7.63, 9.53, 6.89], "O53": [3.71, 0.25, 2.72], "O54": [4.16, 2.65, 1.47], "O57": [9.28, 9.19, 4.85], "O58": [7.08, 4.16, 8.76], "O59": [9.52, 3.84, 7.0], "O60": [1.96, 5.16, 10.28], "O63": [1.46, 3.27, 1.09], "Sn64": [4.06, 10.17, 4.45], "Sn65": [5.82, 5.32, 7.58], "Sn66": [2.63, 3.91, 8.52], "Sn70": [8.14, 3.18, 5.74], "Sn71": [8.86, 7.86, 6.35], "Sn74": [0.79, 6.73, 8.93], "Sn75": [0.68, 9.62, 8.07], "Sn76": [7.29, 5.88, 4.3], "Sn77": [5.93, 8.34, 6.83], "Sn79": [9.53, 8.58, 2.92], "Sn82": [3.14, 4.26, 0.66], "Sn83": [4.9, 1.56, 11.09], "Zn85": [8.87, 6.39, 0.8], "Zn86": [6.5, 8.71, 3.44], "Zn87": [2.07, 1.08, 6.65], "Zn89": [4.0, 10.32, 8.91], "Zn90": [0.81, 10.32, 4.37], "Zn92": [7.73, 10.02, 0.52], "Zn94": [5.59, 3.68, 2.57], "Zn96": [0.54, 1.43, 1.8], "Zn97": [9.04, 4.34, 8.76], "Zn100": [4.74, 6.67, 1.79], "Zn101": [6.53, 0.54, 2.75], "Zn102": [8.04, 0.0, 5.33], "Zn103": [1.99, 1.27, 10.17], "Zn104": [0.45, 4.18, 6.41], "Zn105": [3.06, 2.03, 3.41]}}, {"charge": "−2", "unpaired_electrons": 0, "carriers": "bound", "correction_included_in_hse06_ev": 0.41, "shortest_new_or_shortened_unbridged_contacts_between_the_films_cations": ["Sn71–Zn93 at 3.02 Å"], "trapped_pairs": [{"what": "a pair of electrons", "mainly_on": [{"atom": "Sn71", "share": 0.34, "bonds": "O at 2.05, O at 2.07, O at 2.15, Zn at 3.02 Å"}, {"atom": "O50", "share": 0.1, "bonds": "Zn at 1.92, Zn at 1.95, Sn at 1.97 Å"}]}], "unpaired_electrons_tried_in_either_method": [0], "starts": {"HSE06": 1, "r²SCAN": 60}, "largest_force_ev_per_angstrom": 0.017, "relaxed_positions_of_atoms_that_moved_over_0.15_angstrom": {"O1": [8.74, 0.82, 0.23], "O3": [3.42, 1.07, 5.52], "O6": [0.12, 7.27, 3.29], "O7": [7.34, 9.31, 9.99], "O8": [4.1, 3.3, 4.16], "O9": [6.78, 8.05, 5.03], "O10": [1.54, 5.34, 7.67], "O15": [1.72, 2.86, 7.05], "O16": [0.58, 10.37, 6.46], "O17": [8.5, 1.41, 8.53], "O18": [10.63, 7.67, 7.78], "O19": [6.5, 2.34, 6.43], "O20": [10.35, 5.51, 9.83], "O21": [7.45, 6.49, 10.69], "O22": [5.67, 5.79, 3.37], "O23": [9.93, 2.47, 2.12], "O26": [9.34, 3.22, 10.62], "O28": [5.06, 4.99, 12.01], "O29": [4.9, 8.71, 8.64], "O32": [0.16, 4.17, 4.5], "O33": [3.39, 2.94, 10.16], "O35": [6.9, 7.11, 7.95], "O36": [2.21, 8.0, 7.82], "O38": [8.81, 1.75, 5.15], "O40": [2.2, 8.98, 4.54], "O41": [3.5, 0.05, -0.29], "O43": [5.78, 10.91, 4.24], "O45": [4.2, 9.22, 6.11], "O46": [8.31, 4.42, 4.0], "O47": [0.95, 1.32, 3.86], "O49": [4.29, 3.95, 7.51], "O50": [6.92, 10.16, 6.96], "O52": [6.73, 4.99, 5.98], "O53": [3.51, 0.36, 2.71], "O54": [4.27, 2.56, 1.36], "O55": [10.14, 10.26, 9.08], "O57": [9.66, 9.29, 4.6], "O58": [7.08, 4.22, 8.72], "O59": [9.53, 4.01, 7.04], "O60": [1.99, 5.15, 10.32], "Sn64": [3.85, 10.19, 4.42], "Sn65": [5.69, 5.41, 7.66], "Sn66": [2.55, 3.83, 8.56], "Sn70": [8.09, 3.46, 5.81], "Sn71": [9.16, 8.25, 6.33], "Sn75": [0.76, 9.47, 8.2], "Sn76": [7.32, 6.22, 4.44], "Sn77": [5.9, 8.48, 6.85], "Sn82": [3.23, 4.21, 0.75], "Zn86": [6.49, 9.22, 3.47], "Zn87": [1.9, 1.02, 6.74], "Zn88": [10.26, 2.34, 4.04], "Zn89": [3.98, 10.31, 8.87], "Zn93": [8.18, 10.16, 8.45], "Zn94": [6.22, 4.19, 2.44], "Zn96": [0.38, 1.2, 1.92], "Zn97": [9.06, 4.41, 8.83], "Zn98": [3.76, 5.14, 3.97], "Zn99": [4.6, 2.66, 5.96], "Zn101": [5.35, 1.38, 2.71], "Zn102": [7.25, 0.65, 5.54], "Zn103": [2.01, 1.26, 10.24], "Zn104": [0.44, 4.21, 6.4], "Zn105": [2.65, 2.11, 3.85]}}]}